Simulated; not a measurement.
{"formula": "La3IrS2", "space_group": "I4/mmm", "property": "electric field gradients and quadrupole couplings", "method": {"name": "r²SCAN+rVV10", "program": "dft", "known_error": "These runs use's own PAW data, which differ from the ground state's."}, "notes": ["The gradients are for atoms at rest. Vzz is the tensor's principal value of largest size. A coupling is the size of eQVzz/h, for the isotope's tabulated quadrupole moment Q (Stone, IAEA, INDC(NDS)-0833, 2021). A site's number counts its element's sites in the structure's order.", "Spin–orbit coupling is left out, which can move the gradients at and beside Ir. In our tests it moved some heavy elements' by next to nothing, and Bi's in Bi₂Se₃ by over half."], "caution": "Some of these results are doubtful; see the notes after them.", "structure": {"cell": {"a": 4.216, "c": 17.501}, "sites": [["La", "2a", 0, 0, 0], ["La", "4e", 0, 0, 0.3412], ["Ir", "2b", 0, 0, 0.5], ["S", "4e", 0, 0, 0.1709]], "relaxed_in": "r²SCAN+rVV10", "starting_structure": "a calculated one from the Alexandria database"}, "values": {"sites": {"La1": {"Vzz_1e21_V_per_m2": 4.61, "asymmetry": 0.0, "isotope": "139La", "quadrupole_coupling_size_MHz": 23.0, "highest_NQR_line_MHz": 4.92}, "La2": {"Vzz_1e21_V_per_m2": 2.23, "asymmetry": 0.0, "isotope": "139La", "quadrupole_coupling_size_MHz": 11.1, "highest_NQR_line_MHz": 2.38}, "Ir": {"Vzz_1e21_V_per_m2": 39.6, "asymmetry": 0.0, "Vzz_axis": "along c (towards a neighbouring La)", "isotope": "191Ir", "quadrupole_coupling_size_MHz": 782, "highest_NQR_line_MHz": 391}, "S": {"Vzz_1e21_V_per_m2": -1.29, "asymmetry": 0.0, "isotope": "33S", "quadrupole_coupling_size_MHz": 2.16, "highest_NQR_line_MHz": 1.08}}}, "ground_state": {"method": "r²SCAN+rVV10", "program": "dft", "energy_above_hull_meV_per_atom": 30, "magnetic_order": "none"}, "notes_on_the_results": {"notes": ["By Löwdin's projections in the DFT code, Ir's d orbitals hold 8.13 electrons, and dxy + dx²−y² − (dxz + dyz)/2 − dz² is +0.15, with z along the axis of Vzz. These counts move charge from anions to cations, so they compare only between sites with like neighbours, and to about 0.03 electron. A positive imbalance makes Vzz more positive, but uneven p orbitals, which aren't counted, often outweigh it.", "The gradient at Ir is less sure than the known error says.", "At La1, La2 and S, a coarser mesh of k-points may change the gradient by up to a quarter, or by 0.04 × 10²¹ V/m² where it is small."]}, "run_times": {"this_property": ["r²SCAN+rVV10 single point with electric field gradients (6 atoms, 2,700 k-points): 37 s on 4 vCPUs (Intel Xeon).", "r²SCAN+rVV10 single point with electric field gradients on a coarser k-mesh as a check (6 atoms, 1,125 k-points): 27 s on 4 vCPUs (Intel Xeon).", "r²SCAN+rVV10 single point (6 atoms, 576 k-points): 21 s on 4 vCPUs (AMD EPYC).", "Together these used 5.7 vCPU-minutes."]}}